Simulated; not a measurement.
{"property": "adsorption energy", "adsorbate": "SiMe3(NHSiMe3)", "adsorbate_name": "hexamethyldisilazane", "adsorbate_formula": "C6H19NSi2", "surface": "bare hexagonal La₂O₃(0001)", "series": ["Adsorption of trimethylsilyl compounds, Me3SiX, on bare hexagonal La₂O₃(0001), changing the group X", "Adsorption of SiMe3(NHSiMe3) on bare oxides, changing the oxide"], "definition": "The energy of the slab with one adsorbate, less those of the relaxed clean slab and the free adsorbate, so that a negative one means binding. It has no zero-point, thermal or spin–orbit term.", "method": "Plane-wave PAW DFT, with a dipole correction and Gaussian smearing of 0.01 eV, extrapolated to none. r²SCAN+rVV10 relaxed the slabs at a cutoff of 570 eV with the Γ point. rev-vdW-DF2, RPBE-D3, HSE06-D3 and ωB97M-V are self-consistent single points on those structures, at 510 eV (570 for ωB97M-V). D3 is the dftd3 library's, with zero damping for RPBE and Becke–Johnson damping for HSE06. The free adsorbate is in a box, at Γ, relaxed from a conformer that the learned potential OrbMol chose. The DFT code's cutoffs are the middle of a smooth edge, and its single points have its search for lower electronic states. The slab's runs have no spin, and that with the adsorbate was tested for a magnetic state.", "slab": "The slab was cut from the bulk crystal, with 2 layers of five planes, of which the lowest is held. Its back is bare and relaxed. Its cell has 54 O and 36 La, and one adsorbate on one side, which is 0.83 per nm².", "search": "The learned potential PET-MAD with D3 and another learned potential proposed poses from 240 starts and 48 further moves. DFT took a few steps in 10 trials, and went on to relax 4. The search was for the whole molecule, and didn't look for its reactions, whose products may lie much lower. Starts were put in contact, so a barrier may lie between the gas and a structure here.", "known_errors": "Against 25 measured energies of small molecules on bare MgO, TiO₂ and ZnO, r²SCAN+rVV10 passed our check. It missed them by 0.12 eV on average (20% of their mean), always binding too strongly, and changes between like cases by 0.08 eV (23%). The other methods' errors in the energies were 9% in rev-vdW-DF2, 17% in RPBE-D3, 24% in HSE06-D3 and 19% in ωB97M-V. None of those adsorbates had Si, so this case counts as unchecked. In 76 adsorptions of molecules on silicon and, less often, its oxide and nitride, mostly weak ones, the mean differences from our values corrected to CCSD(T) were 8% (0.05 eV) for r²SCAN+rVV10, 10% for rev-vdW-DF2, 12% for ωB97M-V, 15% for RPBE-D3 and 17% for HSE06-D3. In 70 random cases, two searches that were at least as thorough as this one differed by over 0.05 eV in five (by up to 1.2 eV, or about 50%), and in a sixth only one of them found a minimum with the molecule whole. So a lower structure is missed in a few per cent or more. In 25 cases, 1.3 to 2 times the area moved the energy by 0.02 eV on average (1%), and 0.19 at most. In 27 cases on nine crystalline faces, a slab half as thick again moved it by 0.01 eV on average (1%) and 0.08 at most, but on rutile TiO₂(110) the thickness moved it by up to 0.3 eV (12%).", "adsorption_energy_eV": {"r²SCAN+rVV10": -0.87, "rev-vdW-DF2": -0.66, "RPBE-D3": -0.75, "HSE06-D3": -1.22, "ωB97M-V": -0.95}, "agreement": "The 5 functionals agree on the sign. They span 0.56 eV, or 64% of r²SCAN+rVV10's value.", "log10_of_the_desorption_rate_per_s": {"about": "Only an estimate, which takes the binding energy for the barrier. Its prefactor of 1e16 per second is assumed, and could be off by two or three powers of ten. Each 0.1 eV of error in the energy is about another, and r²SCAN+rVV10 mostly binds too strongly, so the true rate is probably higher, and may lie outside the range. A reaction may come first.", "150 °C": {"r²SCAN+rVV10": 6, "range_over_the_functionals": [1, 8]}, "300 °C": {"r²SCAN+rVV10": 8, "range_over_the_functionals": [5, 10]}}, "in_r²SCAN+rVV10": {"geometry": {"about": "A bond here is a distance within 0.4 Å of the sum of two covalent radii, or 0.3 Å with H.", "binding": "Its N is bonded to 1 La of the surface.", "bonds_to_the_surface": {"adsorbate N (which had bonds to 1 H and 2 Si) to surface La (which had bonds to 6 O)": {"ang": [3.15], "bond_index_ICOBI": [0.15]}}, "height_of_its_lowest_C_over_the_outermost_O_ang": 2.58, "its_most_changed_bonds_free_and_adsorbed_ang": {"Si–N": [[1.732, 1.758], [1.732, 1.757]]}, "angles_free_and_adsorbed_deg": {"at its bonded N": [[114.5, 114.5, 131.0], [110.8, 113.3, 123.3]]}, "largest_move_in_the_slab_but_for_H_ang": {"O": 0.13}, "shortest_distance_to_its_periodic_images_ang": 4.96}, "parts_of_the_energy_eV": {"straining_the_slab": 0.07, "straining_the_adsorbate": 0.26, "between_its_periodic_images_without_the_slab": -0.01, "joining_the_two_in_those_shapes": -1.19}, "rVV10's_term_within_the_whole_eV": -0.61, "bader_charges_e": {"net_on_the_adsorbate's_atoms": -0.03, "at_its_closest_bonds_before_and_after": {"adsorbate N (which had bonds to 1 H and 2 Si)": [-1.99, -1.98], "surface La (which had bonds to 6 O)": [2.09, 2.09]}}, "dipole_of_the_free_adsorbate_debye": 0.47, "shift_of_the_vacuum_level_on_adsorption_eV": -0.35, "other_relaxed_structures": [{"binding": "Its H is near enough to the surface's La for a long or partial bond. It donates 1 hydrogen bond.", "closest_bonds": ["adsorbate H (which had bonds to 1 C) to surface La (which had bonds to 6 O), 2.74 Å"], "energy_from_the_same_zero_eV": -0.81}, {"binding": "Its H is near enough to the surface's La for a long or partial bond.", "closest_bonds": ["adsorbate H (which had bonds to 1 C) to surface La (which had bonds to 6 O), 2.75 Å"], "energy_from_the_same_zero_eV": -0.79}], "structure": {"about": "In Å, from the slab's nearest atom, with z along the outward normal.", "cell_ang": [[11.786, 0.0, 0.0], [-5.893, 10.207, 0.0], [0.0, 0.0, 34.0]], "adsorbate": ["Si 2.12 3.12 3.14", "C 2.39 4.90 2.60", "H 1.47 5.33 2.20", "H 2.69 5.53 3.44", "H 3.19 4.99 1.85", "C 0.50 2.38 2.57", "H 0.63 1.50 1.93", "H -0.14 3.12 2.06", "H -0.08 2.03 3.43", "C 2.02 3.21 5.01", "H 2.89 3.68 5.47", "H 1.87 2.23 5.47", "H 1.15 3.83 5.27", "C 6.01 0.69 2.56", "Si 4.95 1.92 3.48", "C 5.75 3.60 3.56", "C 4.75 1.21 5.21", "N 3.44 2.09 2.60", "H 5.52 -0.28 2.52", "H 6.98 0.55 3.05", "H 6.21 1.01 1.54", "H 5.98 3.93 2.54", "H 5.10 4.34 4.03", "H 6.68 3.57 4.12", "H 5.73 0.94 5.60", "H 4.14 0.31 5.19", "H 4.30 1.91 5.92", "H 3.13 1.19 2.24"], "nearest_atoms_of_the_slab": ["O 0.00 0.00 0.00", "O 7.88 0.01 -0.12", "O 5.91 3.42 0.03", "O 3.89 -0.02 0.07", "O 3.94 6.82 -0.02", "La -0.03 2.26 -0.65", "O -1.97 3.42 0.01", "O 1.94 3.42 -0.14", "La 1.96 5.71 -0.63", "O 0.00 6.82 0.04", "La 7.87 2.30 -0.65", "La 5.87 -1.12 -0.60", "La 3.94 2.27 -0.50", "La 5.89 5.68 -0.63", "O 5.83 1.15 -2.08", "La 1.96 -1.13 -0.64"]}}, "orbital_levels_from_the_vacuum_eV": {"about": "A thin slab's edges differ from a thick crystal's, and may be those of either face. An empty level within 1.2 eV of the vacuum is left out.", "r²SCAN+rVV10": {"clean_slab_over_the_whole_zone": {"highest_filled": -5.74, "lowest_empty": -1.34}, "free_adsorbate": {"highest_filled": -5.75}, "clean_slab_on_the_mesh": {"highest_filled": -5.81, "lowest_empty": -1.34}, "with_the_adsorbate_on_the_mesh": {"highest_filled": -5.45, "shares_of_those_on_the_adsorbate": [0.0]}}, "HSE06": {"clean_slab_over_the_whole_zone": {"highest_filled": -6.36}, "free_adsorbate": {"highest_filled": -6.41}, "clean_slab_on_the_mesh": {"highest_filled": -6.44}, "with_the_adsorbate_on_the_mesh": {"highest_filled": -6.1, "shares_of_those_on_the_adsorbate": [0.01]}}}, "runs_below": "They are those on the slab with its adsorbate, and any that ran out of memory. The references' had like inputs, and are left out with their warnings. The first steps were stopped after six on purpose, which the DFT code can call a failure.", "run_times": ["run in the DFT code that needed more memory, 6 runs: 43 to 543 s each on 8 vCPUs (AMD EPYC, Intel Xeon).", "relaxations with a learned potential, and not DFT (118 atoms): 39 s on one shared H100.", "search for poses with the learned potential PET-MAD-S 1.6.0 and D3 (118 atoms): 1,518 s on 16 vCPUs (AMD EPYC).", "r²SCAN+rVV10 first steps from several poses in the DFT code, 3 runs (118 atoms): 572 to 1,045 s each on 8 vCPUs (Intel Xeon).", "r²SCAN+rVV10 relaxation, 3 runs (118 atoms): 45 to 107 s each on 8 vCPUs (AMD EPYC, Intel Xeon).", "r²SCAN+rVV10 single point, 4 runs (118 atoms): 88 to 303 s each on 16 vCPUs (AMD EPYC, Intel Xeon).", "rev-vdW-DF2 and RPBE single points (118 atoms): 61 s on 8 vCPUs (AMD EPYC).", "HSE06 single point (118 atoms): 584 s on 8 vCPUs (AMD EPYC).", "ωB97M-V single point (118 atoms): 900 s on 16 vCPUs (AMD EPYC)."]}